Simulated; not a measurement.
{"what": "the Ga 2p XPS line, atom by atom", "series": ["the Ga 2p line in this stack, by the atom's bonds and depth, with typical atoms of the commonest and the most unlike bondings"], "stack": "Al₂O₃ on As-terminated In₀.₅Ga₀.₅As(001)", "model": "The clean cell has 247 atoms and is 11.8 × 11.7 Å in the plane. It repeats 20 Å of In₀.₅Ga₀.₅As and 12 Å of amorphous Al₂O₃, with no vacuum. The cell is a periodic stack of 20 Å of In₀.₅Ga₀.₅As(001), at its own r²SCAN lattice in the plane, and 12 Å of amorphous Al₂O₃, of about 3.2 g/cm³. The alloy is ordered, with In and Ga in alternate planes that are normal to the interface. The channel's two faces have 13 As–Al and 4 As–H bonds, and 4 As–As between their own atoms. The film has just enough oxygen to close every shell. The learned potentials NEP89 and PET-MAD melted the film and cooled it over about 110 ps, with restraints that kept the faces' chosen bonds, the layers and a small dipole, and kept it from crystallising. It was chosen from several such quenches for a clean gap and a weak field in the channel, in r²SCAN. r²SCAN made and undid 12 defects in it, to let it settle, and relaxed its atoms and its period. A real interface has many local structures, and this is only one model. Its faces' As was allowed to bond to the film's metal but not to O, which sets a large dipole. Seven As atoms there are threefold. In HSE06 the film's bands, and probably its defects' levels with them, lie 1.7 eV lower against the channel than on a cation-terminated (001) face, and the barrier for electrons is 1.1 eV in place of 2.8. Measured barriers are nearer the latter.", "method": "XPS binding energies by ΔSCF in VASP 6.6.1, with plane waves to 420 eV and PAW potentials, in the screened hybrid HSE06, the meta-GGA r²SCAN and the GGA PBEsol, each self-consistent. A binding energy is the total energy with one core electron taken from one atom, less the ground state's, with the atoms held. The valence electrons relax about the hole. The hole is spherical and has no spin, and the other core electrons are frozen, so there are no multiplets, spin–orbit splittings, satellites or widths. The structures were relaxed beforehand in our DFT code's HSE06. The runs have the one k-point (¼, ¼, ¼). The electron leaves the cell, and the hole's periodic images are removed by this study's own solution of Komsa and Pasquarello's model, with the layers' calculated optical permittivities. That leaves a lone hole at its nearest interface, with the thick layer on each side going on for ever, and with any layer of under 8.5 Å between them as it is. No layer has free carriers. The PAW files are Al_GW, As_GW, Ga_d, H, In_d and O. VASP's warning from BRMIX comes once, as a charged cell's run starts from neutral atoms' densities, and is harmless there. Where mixing didn't settle, a run went on by direct minimisation, and any error from FEXCP is that first try's.", "known_errors": "Against measurements, this study's HSE06 values (r²SCAN's at metals) were off on average by 0.32 eV (28.4%) in 55 shifts of atoms at interfaces or defects (with the right sign in 50 of the 51 of 0.3 eV or more), 0.33 eV (12.1%) in 16 shifts between layers (with the right sign in 16 of the 16 of 0.3 eV or more) and 0.42 eV (42% of a typical shift of 1 eV) in 38 lines counted from another element's or from a metal's Fermi level. Our marks are 25% with nine right signs in ten for each of the first two groups, and 0.5 eV for the third. By those, the first misses. Without GeO₂'s values, whose miss led us to change Ge's PAW file, the first group was 0.29 eV (26.6%) off, and the first misses. 49 more measured values have no calculated one. A measured peak's assignment to a bonding is itself often inferred, and some were measured on another shell, as Ga's and Ge's 3d. Of the shifts in the first two groups, Ga's 6 were 0.39 eV (55%) off, too small. As a test of the frozen core, HSE06's shifts between gas molecules were set against all-electron ΔSCF in PySCF: Ga 2p was, on average over 2 shifts, 0.08 eV (5%) too large. In r²SCAN, a cell of twice the area moved six shifts in three clean stacks by up to 0.04 eV (4% of a shift of 1 eV), and a 4 × 4 mesh of k-points by up to 0.01. A shift between two layers includes this model's interface dipole. Its error can only be judged from the band offsets, which have the functional's own error too. In our DFT code's HSE06 its barrier for holes from In₀.₅Ga₀.₅As into amorphous Al₂O₃, as a mean over its interfaces, is 1.17 eV (44%) over one laboratory's measurement.", "conventions": "A shift is positive where the binding energy is higher, and counts from a layer's mean line in the clean stack: Ga 2p from that of the In₀.₅Ga₀.₅As. A mean line is that of the layer's regular inner atoms, with their mean initial state and the mean screening of up to three of them. A shift's initial-state part is that of the core's Kohn–Sham level in the ground state, and its final-state part is the rest, which comes from how the hole is screened. Each binding energy is calculated as a difference from the same line in a gas. A shift uses no measured value. The valence edge of In₀.₅Ga₀.₅As is its bulk's, at the layer's middle in the clean stack, in each functional's own bands, and a crystal's includes spin–orbit coupling. Its distance from this cell's last filled level is our DFT code's, with r²SCAN's for PBEsol. A measurement from the Fermi level is higher by that level's height over the edge. An IAO charge is an atom's charge in our DFT code's intrinsic atomic orbitals, in HSE06, without the hole. Atoms keep their numbers in the clean stack. A depth counts from the plane that divides two layers, which an interface's own atoms can lie on either side of. Interface 1 is the upper As-terminated (001) face of In₀.₅Ga₀.₅As under Al₂O₃. Interface 2 is the lower As-terminated (001) face of In₀.₅Ga₀.₅As under Al₂O₃.", "mean_lines": [{"line": "Ga 2p", "layer": "In₀.₅Ga₀.₅As", "inner_atoms": 16, "of_which_a_hole_counts_in_the_mean": 1, "shift_eV": "the zero", "Ga 2p binding energy from the valence edge of In₀.₅Ga₀.₅As, less that of gaseous GaCl₃ from the vacuum, eV": {"HSE06": -9.56, "r²SCAN": -9.34, "PBEsol": -9.07}, "standard_deviation_of_their_initial_state_shifts_in_PBEsol_eV": 0.04, "slope_of_the_layer's_initial_state_shifts_along_z_in_PBEsol_eV_per_nm": 0.02, "part of the line that is screening by the other layers, in the continuum model, eV": 0.02}], "atoms_with_a_hole": [{"atom": "Ga92", "place": "2.6 Å into the In₀.₅Ga₀.₅As from interface 1", "bonds_angstrom": {"As83": 2.466, "As84": 2.488, "As100": 2.53, "As99": 2.587}, "iao_charge": 0.08, "Ga 2p shift, eV": {"HSE06": 0.06, "r²SCAN": 0.04, "PBEsol": 0.02}, "parts_of_PBEsol's_shift_eV": {"initial_state": -0.01, "final_state": 0.03}}, {"atom": "Ga42", "place": "8.4 Å into the In₀.₅Ga₀.₅As from interface 2", "bonds_angstrom": {"As36": 2.477, "As51": 2.481, "As33": 2.483, "As50": 2.497}, "iao_charge": 0.1, "Ga 2p shift, eV": {"HSE06": 0.01, "r²SCAN": 0.01, "PBEsol": 0.01}, "parts_of_PBEsol's_shift_eV": {"initial_state": 0.01, "final_state": 0.0}}], "agreement_of_the_functionals_on_those_shifts": {"margin": 0.1, "all methods": {"on_each_atom's_sign": {"agree": 0, "disagree": 0, "too_close_to_tell": 2}, "on_each_pair's_order": {"agree": 0, "disagree": 0, "too_close_to_tell": 1}}, "r²SCAN against HSE06": {"on_each_atom's_sign": {"agree": 0, "disagree": 0, "too_close_to_tell": 2}, "on_each_pair's_order": {"agree": 0, "disagree": 0, "too_close_to_tell": 1}, "mean_difference": -0.01, "mean_absolute_difference_as_percent_of_the_mean_size": null, "mean_absolute_difference_in_changes_between_atoms_as_percent_of_their_mean_size": null}, "PBEsol against HSE06": {"on_each_atom's_sign": {"agree": 0, "disagree": 0, "too_close_to_tell": 2}, "on_each_pair's_order": {"agree": 0, "disagree": 0, "too_close_to_tell": 1}, "mean_difference": -0.02, "mean_absolute_difference_as_percent_of_the_mean_size": null, "mean_absolute_difference_in_changes_between_atoms_as_percent_of_their_mean_size": null}}, "PBEsol's initial-state shifts of all the Ga atoms, with no hole": [{"layer": "In₀.₅Ga₀.₅As", "bonded_to": "four As", "atoms": 24, "mean_eV": -0.01, "range_eV": [-0.34, 0.26]}], "median minutes for one hole on 32 CPUs, with each functional starting from the last one's orbitals": {"PBEsol": 4.6, "r²SCAN": 5.8, "HSE06": 31.4}, "run_times": ["single points of the ground state in VASP, in PBEsol, then r²SCAN, then HSE06 (247 atoms): 4,898 s on 32 vCPUs (AMD EPYC).", "single points with a core hole in VASP, in PBEsol, then r²SCAN, then HSE06, 2 runs (247 atoms): 2,098 to 2,918 s each on 32 vCPUs (AMD EPYC, Intel Xeon)."]}